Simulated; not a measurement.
{"formula": "Cu2GaSe3", "space_group": "Cc", "property": "relaxed structure and formation energy", "method": {"name": "r²SCAN", "program": "dft", "known_error": "On compounds other than oxides and halides in our tests, it missed measured formation enthalpies by 0.06 eV per atom and volumes by 1.6% on average. Its competing phases and elements may have used any of our builds. Put on one zero, their energies agreed within 0.13 meV per atom in nine of ten, but about one magnetic run in fifty ended in another state."}, "notes": ["A learned potential took the relaxation's first steps, and DFT finished it. No distortion of lower symmetry was looked for, except any that an order of spins or orbitals brings, so the crystal may be unstable against one.", "The hull is built from a list of measured and predicted phases of these elements, in the same method. Most of those were relaxed by a learned potential and then loosely by DFT, which in a few left the potential's cell as it was.", "In our tests the cohesive energies of 22 transition metals missed by 0.4 eV per atom on average, and a compound carries its elements' errors in proportion.", "The states at the Fermi level are averaged over about 0.1 eV.", "A label such as Cu1 counts that element's sites, in the structure's order.", "The formation energy is relative to fcc Cu, α-Ga and trigonal Se.", "Our list of phases has no other structure of this formula, so none was compared."], "structure": {"cell": {"a": 6.812, "b": 11.785, "c": 6.746, "beta": 109.51}, "sites": [["Cu", "4a", 0, 0.0832, 0], ["Cu", "4a", 0.0103, 0.2496, 0.5022], ["Ga", "4a", 0.015, 0.4138, 0.0114], ["Se", "4a", 0.3779, 0.0847, 0.1259], ["Se", "4a", 0.3806, 0.2529, 0.6288], ["Se", "4a", 0.3891, 0.4159, 0.1278]], "relaxed_in": "r²SCAN", "before_relaxation": {"source": "a calculated one from the Open Quantum Materials Database", "space_group": "Cc", "cell": {"a": 6.887, "b": 11.92, "c": 6.827, "beta": 109.43}, "sites": [["Cu", "4a", 0, 0.0828, 0], ["Cu", "4a", 0.0097, 0.25, 0.5018], ["Ga", "4a", 0.0154, 0.4134, 0.0117], ["Se", "4a", 0.377, 0.0852, 0.1252], ["Se", "4a", 0.3799, 0.2538, 0.6294], ["Se", "4a", 0.3908, 0.4156, 0.1286]]}}, "values": {"formation_energy_eV_per_atom": -0.463, "energy_above_hull_meV_per_atom": 0, "cohesive_energy_eV_per_atom": 3.5, "band_gap_eV": 0.0, "states_at_fermi_level_per_eV_per_atom": 0.47, "unenhanced_sommerfeld_coefficient_mJ_per_K2_per_mol_of_atoms": 1.12, "density_g_per_cm3": 5.64, "volume_Å3_per_atom": 21.27, "magnetic_order": "none", "dimensions_of_bonding": 3, "is_polar": true, "nearest_neighbours_Å": {"Cu–Se": 2.37, "Ga–Se": 2.4}, "neighbours": {"Cu1": "4 Se (3 at 2.37 and 1 at 2.43 Å) [CuSe₄ tetrahedron]", "Cu2": "4 Se (1 at 2.37, 2 at 2.38 and 1 at 2.41 Å) [CuSe₄ tetrahedron]", "Ga": "4 Se (1 at 2.40, 1 at 2.41 and 2 at 2.45 Å) [GaSe₄ tetrahedron, angles 106 to 112°]", "Se1": "2 Cu at 2.41 and 2.43 Å and 2 Ga at 2.45 Å", "Se2": "3 Cu (2 at 2.37 and 1 at 2.38 Å) and 1 Ga at 2.41 Å", "Se3": "3 Cu (2 at 2.37 and 1 at 2.38 Å) and 1 Ga at 2.40 Å"}, "shortest_distances_of_other_pairs_Å": {"Cu–Ga": 3.81, "Cu–Cu": 3.88, "Ga–Ga": 3.94}, "lowest_mixture_of_other_formulas": [{"formula": "Cu3GaSe4", "space_group": "I-42m", "share_of_atoms": 0.667, "formation_energy_eV_per_atom": -0.399, "structure_is_from": "OQMD"}, {"formula": "CuGaSe2", "space_group": "I-42d", "share_of_atoms": 0.333, "formation_energy_eV_per_atom": -0.575, "structure_is_from": "the Materials Project"}], "energy_above_that_mixture_meV_per_atom": -6}, "notes_on_the_results": {"notes": ["Through its 4 Se, each Cu shares corners with 7 Cu (Cu–Se–Cu 110 to 111°) and 5 Ga. Through its 4 Se, Ga shares corners with 10 Cu and 2 Ga (Ga–Se–Ga 107°).", "The relaxed crystal is itself among the listed phases, one from OQMD.", "No lower state came from starting with parallel or opposed spins."]}, "run_times": {"relaxation_and_ground_state": ["The learned potential PET-MAD, first guess at the structure, which DFT may not use (12 atoms): 16 s on 4 vCPUs (Intel Xeon).", "r²SCAN single point, 8 runs: from 23 s (12 atoms, 36 k-points, spin-polarised) to 2.1 min (24 atoms, 80 k-points, spin-polarised, light settings) on 4 vCPUs, summing to 8.6 min.", "r²SCAN single point, 4 runs (spin-polarised, light settings): from 23 s to 48 s (both of those: 12 atoms, 150 k-points) on 16 vCPUs, summing to 2.0 min.", "r²SCAN relaxation (12 atoms, 180 k-points, 4 steps): 24 s on 16 vCPUs (AMD EPYC).", "r²SCAN single point with band energies (12 atoms, 192 k-points, bands at 272 k-points): 39 s on 16 vCPUs (AMD EPYC).", "Together these used 85 vCPU-minutes."]}}